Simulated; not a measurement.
{"formula": "Mg4Se3S", "space_group": "Pmn2_1", "property": "point defect", "of": {"defect": "interstitial Mg"}, "method": {"name": "HSE06 supercell at one k-point, with the atoms held where r²SCAN+rVV10 left them after a search in PBEsol, and corrected for its size", "program": "VASP 6.6.1, with our DFT code for the band gap and the permittivities, and pydefect 0.10.1 for the correction", "known_error": "This sort of defect wasn't checked systematically, but donors' levels deeper than 0.1 eV were 0.3 eV from measured ones on average, and anion vacancies' 0.5 eV."}, "notes": ["Charges from +2 to 0 were calculated, in a supercell of 48 atoms whose images lie 9.8 Å apart. There, at one mean-value k-point, away from Γ, VASP relaxed seven defect structures with PBEsol, and then, with r²SCAN+rVV10, the best at each charge that the defect held. A relaxation stops, often at its first step in the second functional, once it is predicted to gain under 4 meV more in the first or 8 meV in the second, and that gain is counted. One that runs out of steps may have up to 50 meV left. The size correction (after Kumagai and Oba) uses a static permittivity of 6.4 to 7.0 by axis.", "Only its likeliest places were calculated, so a lower one may have been missed. Only the nearest neighbours are listed, so longer bonds may be left out.", "The remaining notes are on the crystal's structure and ground state.", "The gap in r²SCAN+rVV10 is typically 20 to 30% too narrow, by our tests."], "caution": "Some of these results are doubtful; see the notes after them.", "values": {"host_band_gap_eV": 3.86, "stable_charges": [2, 1, 0], "further_charges_may_be_stable": true, "transition_levels": [{"charges": "+2/+1", "above_valence_band_eV": 3.15, "below_conduction_band_eV": 0.72}, {"charges": "+1/0", "above_valence_band_eV": null, "below_conduction_band_eV": null}]}, "structure": {"cell": {"a": 8.323, "b": 7.207, "c": 6.699}, "sites": [["Mg", "2a", 0, 0.1541, 0], ["Mg", "2a", 0, 0.8302, 0.4823], ["Mg", "4b", 0.2429, 0.6712, 0.0006], ["Se", "2a", 0, 0.163, 0.6161], ["Se", "4b", 0.2492, 0.3322, 0.1167], ["S", "2a", 0, 0.8316, 0.1162]], "relaxed_in": "r²SCAN+rVV10", "starting_structure": "a calculated one from the Alexandria database"}, "ground_state": {"method": "r²SCAN+rVV10", "program": "our DFT code", "energy_above_hull_meV_per_atom": 29, "magnetic_order": "none"}, "notes_on_the_results": {"notes": ["VASP then ran HSE06 on four of the defect's structures and on the perfect cell, with the atoms held. Those are the states that were stable in r²SCAN or might become so, and the hybrid hasn't tested any other charge. The valence-band top is the perfect cell's highest level, moved by r²SCAN's step from its k-point to the true top, and the gap of 3.9 eV is HSE06's by our DFT code.", "A carrier that is widely spread in r²SCAN isn't shown to be localised in the hybrid. In so small a cell its exchange with itself and the size correction then make its level too deep, so that isn't settled.", "As the Fermi level rises through the gap, the defect's charge goes from +2 to +1, then 0. (+2/+1) lies 3.15 eV above the valence-band top and 0.72 eV below the conduction-band bottom. (+1/0) isn't settled, and came out 3.50 eV above the valence-band top and 0.36 eV below the conduction-band bottom. No negative state was found to be stable in the gap.", "Counting from the valence-band top, the study from r²SCAN+rVV10's energies, in the same gap, has (+2/+1) at 2.79 eV; (+1/0) not settled. That study's energy at a charge of +1 isn't plain r²SCAN's, whose self-interaction tends to spread a carrier. The trapped electron's energy is taken from its orbital, as calculated in the same structure without that carrier. Not all of that study's levels are settled.", "At a charge of +2, it has 5 Se at 2.67 to 2.88 Å, 1 S at 2.93 Å and 3 Mg at 2.99 to 3.03 Å. At a charge of +1, with one unpaired electron and 41% of the atoms' spin on one Mg, it has 3 Se at 2.60 to 2.68 Å and 3 Mg at 2.90 to 2.99 Å. At a charge of 0, it has 3 Se at 2.56 to 2.63 Å and 3 Mg at 2.77 to 2.94 Å.", "With self-interaction taken out, the study in r²SCAN traps an electron 1.07 eV from the conduction-band bottom, at a charge of +1. Methods can differ by half an eV or more on such a carrier, even on one structure.", "No run was made at a negative charge, since the search stops where PBEsol shows no level of the defect's own for more electrons, so such a state isn't ruled out.", "HSE06 often makes so wide a gap too narrow, by a few tenths of an eV or, in the widest, by over 2 eV, so levels may lie further from one edge or both than is given, and one just inside the true gap may be missed.", "The remaining notes are on the crystal's structure and ground state.", "Learned potentials relaxed some other structures of this formula and put them higher, and DFT didn't calculate them, so one may still be lower."]}, "run_times": {"this_property": ["Our DFT code, r²SCAN single point, 2 runs (16 atoms): 16 s (24 k-points) and 39 s (96 k-points) on 4 vCPUs (AMD EPYC).", "Our DFT code, r²SCAN single point with band energies (16 atoms, 24 k-points, bands at 72 k-points): 21 s on 16 vCPUs (AMD EPYC).", "Our DFT code, r²SCAN single point with band energies, 3 runs (16 atoms): from 16 s (24 k-points, bands at 5 k-points) to 25 s (54 k-points, bands at 4 k-points) on 4 vCPUs (AMD EPYC), summing to 60 s.", "Our DFT code, HSE06 single point (16 atoms, 3×3×3 k-mesh): 69 s on 16 vCPUs (AMD EPYC).", "Our DFT code, r²SCAN DFPT Γ-point phonons, permittivity and Born charges with their ground state (16 atoms, 24 k-points, further k-points of its own for the field's response): 83 s on 16 vCPUs (AMD EPYC).", "pydefect, finite-size charge corrections, 16 runs: 2 to 4 s each on 4 vCPUs, summing to 44 s.", "Its runs, timed or not, include those on the perfect crystal, and the semilocal search for the defect's structures."]}}